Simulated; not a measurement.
{"formula": "LaW4O12", "space_group": "Im-3m", "property": "orbital make-up of the electronic states", "method": {"name": "r²SCAN+U (U = 3 eV on W), with Löwdin's projections of the states", "program": "our DFT code", "known_error": "In our tests on eleven compounds of Cr to Ni, VASP's U, which acts on other orbitals than our DFT code's, gave the d states 1 to 9 points more of the valence edge, in one made the lowest empty state another band's, and moved the d states' centre up by up to 0.4 eV and the anion's p down by up to 0.6 in the five where those were compared, while another choice of orbitals often changes a share by 10 to 60% of itself."}, "notes": ["Our DFT code projects the states on free atoms' orbitals, made orthogonal by Löwdin's method, and our own script averages over energy, so counts and shares are approximate.", "A shell's centre is the mean energy of the middle 80% of its filled states, over all its element's atoms, and its marks are the means around their 10% and 90% points. Its count includes its share of the bonds, so a formally empty shell has one too.", "What a shell has below the lowest energy that is counted, as in the 2s bands of N, O and F, is left out, so its count can be short.", "Energies are from the Fermi level, and states are counted down to −12 eV. A shell may have gaps between its marks, so its centre is a mean and needn't be a level. Weight in a distant band can pull a mark far out, and the centre too.", "The U lowers the filled states of the shell that it acts on and raises the empty ones, so these figures depend on its size.", "Densities of states are of both spins, and are converged to about 5%, except beside narrow peaks and in dips. Those at the Fermi level are averaged over about 0.1 eV, so beside a steep edge they take in its tail.", "The rest of the states lies in shells that aren't named, such as most elements' outer s, or in no orbital, as between the atoms. Most metals' empty p shells aren't projected on, so their neighbours' counts and shares take in part of that weight.", "The d shell of La is wide enough to take in part of the neighbours' states, so its weight in the filled states and at the Fermi level can be too high.", "The f shell of La is empty in the free atom, so its count is mixed in from other states, and its weight in the filled states and at the Fermi level depends much on the projection.", "These states are calculated without spin–orbit coupling, which would split W 5d.", "The remaining notes are on the crystal's structure and ground state.", "r²SCAN+U can choose the wrong magnetic order, or give one to a crystal that really has none."], "caution": "The crystal's structure or ground state is in some doubt; see the notes after the results.", "structure": {"cell": {"a": 7.715}, "sites": [["La", "2a", 0, 0, 0], ["W", "8c", 0.25, 0.25, 0.25], ["O", "24h", 0, 0.2444, 0.2444]], "relaxed_in": "r²SCAN+U (U = 3 eV on W)", "starting_structure": "a calculated one from the Alexandria database"}, "values": {"filled_shells": {"La 5d": {"electrons_per_atom": 1.0, "centre_eV": -6.03, "lower_mark_eV": -8.1, "upper_mark_eV": -3.9}, "La 4f": {"electrons_per_atom": 0.3, "centre_eV": -4.32, "lower_mark_eV": -6.9, "upper_mark_eV": -0.9}, "W 5d": {"electrons_per_atom": 3.2, "centre_eV": -6.11, "lower_mark_eV": -9.0, "upper_mark_eV": -0.5}, "O 2p": {"electrons_per_atom": 4.8, "centre_eV": -5.54, "lower_mark_eV": -8.4, "upper_mark_eV": -3.5}}, "states_at_the_fermi_level_per_eV_per_atom": 0.2, "mean_states_per_eV_per_atom_in_ranges_from_the_fermi_level": {"−1.5 to 0 eV": 0.12, "−0.3 to 0 eV": 0.19, "0 to 0.3 eV": 0.23, "0 to 1.5 eV": 0.32}, "shares_at_the_fermi_level_percent": {"W 5d": 76, "O 2p": 19, "La 4f": 2, "La 5d": 1, "the rest": 2}, "states_at_the_fermi_level_per_eV_per_atom_of_its_element": {"La 5d": 0.035, "La 4f": 0.056, "W 5d": 0.67, "O 2p": 0.055}}, "ground_state": {"method": "r²SCAN+U", "program": "our DFT code", "energy_above_hull_meV_per_atom": 32, "magnetic_order": "ferromagnetic", "kind_of_order_is_decided_in_this_method": false}, "notes_on_the_results": {"notes": ["Within 1.5 eV of the Fermi level the density of states, per eV and atom and averaged over about 0.1 eV, is highest (0.53) at the upper end of that range. Within 1.5 eV of the Fermi level it is lowest (0.007) at the lower end of that range.", "The remaining notes are on the crystal's structure and ground state.", "The magnetic order is undecided, since the lowest states are too close to rank with confidence.", "The crystal comes out as a metal with its U, which suits insulators: a U favours moments, and an order of charges or orbitals that would open a gap can be missed."]}, "run_times": {"this_property": ["Our DFT code, r²SCAN+U single point with density of states, 3 runs (17 atoms, 12×12×12 k-mesh for the density of states, spin-polarised): from 49 s (10×10×10 k-mesh) to 2.0 min (7×7×7 k-mesh) on 16 vCPUs (AMD EPYC), summing to 4.5 min."]}}